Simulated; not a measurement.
{"what": "Modifying a surface, as before an etch: added HF, on 4H-SiC(000-1), with one H on each top C atom", "coverage": "3 HF molecules in the cell, which is 3.1 per nm², or 1/4 for each (1×1) cell of the unreconstructed face", "series": "The coverage changes, through 1, 2, 3, 4 and 6 in the cell.", "method": "Plane-wave PAW DFT in our DFT code, with a smooth cutoff centred on 570 eV, a Γ-centred 3×3 mesh, a dipole correction, and Gaussian smearing of 0.02 eV, extrapolated to zero. Slabs and gases were relaxed in r²SCAN+rVV10. RPBE, rev-vdW-DF2 and HSE06 are single points on the r²SCAN+rVV10 structures and lattice, and of those only rev-vdW-DF2 has dispersion. The cell keeps the untreated lattice, so a modified layer can be strained. Energies have no zero-point, thermal or spin–orbit terms, and none is a barrier. Each slab's energy had a search for lower electronic states, spin-polarised ones included (a lighter one in HSE06). Each gas is the lowest of a few shapes, in each functional's own lowest spin, which needn't be the measured ground state.", "starting_surface": "C₄₈H₂₄Si₄₈, over 98.3 Å². The slab was cut from the bulk crystal, with 4 bilayers and an H-capped back. The lowest bilayer and its H are held. It ends on a hexagonally stacked bilayer, which is one of this polytype's two sorts of terrace.", "search": "Basin hopping with short anneals, on the learned potentials PET-MAD-XS and PET-MAD-S (1.6), which have no spin, tried 6,558 structures, with the added atoms on the surface, in its bonds and beneath it. From the lowest, 200 more were tried on another learned potential. The lowest structures at a neighbouring coverage (after a further search) and with other added elements were also tried here, first on a learned potential. The structure shown was missed by this coverage's own search, and found by a further search from a neighbouring coverage's lowest. The surface's own atoms could move, but none was added or lost. A structure didn't count if a molecule had come off (but for a hydride that hydrogen bonds hold), if two like added atoms had bonded, if one lay among the held atoms, or if it stood over 6 Å above the starting top. DFT calculated 23 of them and relaxed 12, with PET-MAD-S choosing the optimiser's steps. The lowest in this cell needn't be the real surface's form, nor one that it can reach.", "known_errors": "This kind's check against measurements passed for structures, and missed for energies and levels. In r²SCAN+rVV10, 25 bond lengths of adatoms on metals, Si and Ge were off by a mean 1.3% (0.03 Å), and the commonest site was right in all 30 layers, though for I on Ni(100) the lowest structure was a rebuilt one, and not the measured overlayer. It overbound H, O, Cl and I on metals by a mean 12% of the bond to the free atom (0.41 eV in 14 cases, against a mark of 8%), and by 28% in the four with a halogen. On those 14, rev-vdW-DF2 erred by 12% and RPBE by 5%. They take the lowest calculated coverage, which can be below the measured one. In r²SCAN+rVV10, eight changes of a work function, ionisation energy or electron affinity were off by a mean 38% (0.51 eV, against a mark of 25%), and 11 of 12 measured signs were right. The largest error was 87% (2.6 eV), for O on diamond, where the search found a rebuilt layer that the real surface needn't have. No binding energy was checked on a semiconductor. Against nine measured enthalpies of reactions among main-group gases, the bare electronic energies were off by a mean 2% (0.16 eV) in r²SCAN+rVV10, 8% in RPBE, 5% in rev-vdW-DF2 and 2% in HSE06. Against four of tungsten's fluorides, which also lack spin–orbit coupling, r²SCAN+rVV10 overbound by a mean 7% (0.9 eV). Removal energies haven't been checked against measurements, and aren't etch rates. They can jump by several eV between coverages, with how well the hole heals. Of about 1,600 whose remaining atoms another calculation also reached, a fifth were over 10% lower with the rest in its lowest known form. RPBE's removal energies can be far below the others'. In one test each on Si, TiN and HfO₂, relaxing the slabs in RPBE at its own volume raised them by 1, 5 and 19% (up to 0.65 eV), which closed under a fifth of that difference. A second search, twice as hard and from another seed, ended over 0.05 eV a cell above or below the first in 3 of 78 plain overlayers, and in 33 of 76 rebuilt layers. Those 33 differed by a median 3% of the mean reaction energy (0.04 eV), and four by over 10%. On the same structures and one k-point, VASP differed from our DFT code by a mean 0.7% in both 173 reaction energies (0.01 eV) and 100 removal energies (0.03 eV). Lower structures can still have been missed. A rebuilt layer's shift of levels depends on the structure that its search ended in, which all the methods share. In 76 such layers a second search moved it by a mean 22% (0.24 eV) in r²SCAN+rVV10, and by up to 2 eV, with a change of sign. It moved 78 plain overlayers' shifts by a mean 4%, and seven of those by 0.05 to 0.5 eV.", "lowest_structure_in_r²SCAN+rVV10": "Back bonds broken in the cell: 3. Added atoms that lie beneath a neighbour: 0. Atoms other than H, N, O, S and halogens that lie over 1.2 Å from the starting places that they best match: 1 Si (up to 3.3 Å; 1 lifted by over 1.5 Å, and at most 2.6). Still whole: 0 of the 3 HF.", "reaction_energies_eV (negative is downhill)": [{"reaction": "HF(g) → HF(surface, split or whole)", "mean_from_the_starting_surface": {"r²SCAN+rVV10": -1.34, "RPBE": -0.86, "rev-vdW-DF2": -1.17, "HSE06": -1.09}, "methods_on_its_sign": "they agree", "mean_from_2_to_3_in_the_cell": {"r²SCAN+rVV10": -2.17, "RPBE": -1.54, "rev-vdW-DF2": -1.93, "HSE06": -1.98}}], "taking_off_an_atom": {"about": "The energy to take one atom of the surface into the gas, alone or with ligands from within 5 Å. PET-MAD-S ranked up to 12 unlike atoms that have enough within that reach, mostly with only their own and the nearest others, and DFT relaxed what the easiest of those left behind. That had no further search, so each value is an upper bound on its reaction's energy in this cell. A lone atom was taken from a modified site. Bonds and moves are net changes, since a like atom can drop into the hole. Only these products were tried.", "from_this_surface": [{"leaves_as": "SiF₃(g)", "its_unpaired_electrons_in_r²SCAN+rVV10": 1, "energy_eV": {"r²SCAN+rVV10": 4.13, "RPBE": 3.24, "rev-vdW-DF2": 4.03, "HSE06": 3.88}, "methods_on_the_sign": "they agree", "bonds_cut": {"C–Si": 1}, "its_ligands": "It had 3 of its 3 ligands already.", "atoms_tried": 2, "largest_move_of_the_rest_Å": 1.31}], "from_the_starting_surface": [{"leaves_as": "Si(g)", "its_unpaired_electrons_in_r²SCAN+rVV10": 2, "energy_eV": {"r²SCAN+rVV10": 12.43, "RPBE": 11.65, "rev-vdW-DF2": 12.36, "HSE06": 12.65}, "methods_on_the_sign": "they agree", "bonds_cut": {"C–Si": 4}, "atoms_tried": 1, "largest_move_of_the_rest_Å": 0.59, "with_the_rest_in_its_lowest_known_form": {"about": "Another calculation reached a lower structure of the remaining atoms, by taking SiH₄ off the surface with added H (4 in the cell). Getting there from this one may take several hops, which weren't calculated.", "energy_eV": {"r²SCAN+rVV10": 11.87, "RPBE": 10.19, "rev-vdW-DF2": 10.94, "HSE06": 11.71}}}]}, "the_modified_layer": {"about": "All in r²SCAN+rVV10, as means over each group. For the surface's own atoms, two numbers are the values before and after the modification. Bonds are judged by distance. A back bond joins two of the starting surface's atoms, other than H and terminal groups, and counts as broken once it's 25% longer or another atom has gone into it. ICOHP (more negative for a stronger covalent bond, and not a bond energy) and the bond order ICOBI come from our DFT code's own, still provisional projection, and compare only between bonds of the same elements. Bader's charges are left out where their basins are in doubt. Löwdin's depend on the projection, and show only trends.", "added_atoms": [{"atoms": "3 F, bonded to 1 Si", "height_over_those_Å": 0.63, "Bader_charge_e": -0.87, "Löwdin_charge_e": -0.48, "F–Si": {"length_Å": 1.584, "ICOHP_eV": -8.91, "ICOBI": 0.68}}, {"atoms": "3 H, bonded to 1 C", "height_over_those_Å": 0.44, "Bader_charge_e": -0.02, "Löwdin_charge_e": 0.16, "H–C": {"length_Å": 1.081, "ICOHP_eV": -9.28, "ICOBI": 0.91}}], "lowest_and_highest_added_atom_over_the_starting_top_Å": [-2.59, 1.56], "mean_distance_to_the_nearest_like_added_atom_Å": {"F": 2.51, "H": 1.77}, "the_surface's_atoms": [{"atoms": "3 C, bonded to 1 H of the added atoms", "rise_Å": 0.12, "Bader_charge_e": [-2.42, -1.7], "change_of_Löwdin_charge_e": 0.1, "back_bonds_an_atom": {"before": 3.3, "kept": 2.3, "broken": 1.0}, "kept_back_bonds": {"to": "Si", "length_Å": [1.877, 1.866], "ICOHP_eV": [-7.24, -7.38], "ICOBI": [0.835, 0.847]}}, {"atoms": "1 lifted Si, bonded to 3 F of the added atoms", "rise_Å": 2.61, "Bader_charge_e": [2.91, 3.26], "change_of_Löwdin_charge_e": 0.77, "back_bonds_an_atom": {"before": 4.0, "kept": 1.0, "broken": 3.0}, "kept_back_bonds": {"to": "C", "length_Å": [1.873, 1.81], "ICOHP_eV": [-7.27, -8.11], "ICOBI": [0.843, 0.874]}}], "broken_back_bonds_in_the_cell": 3}, "levels_eV": {"about": "The edges are the highest filled and lowest empty levels on the mesh, from the vacuum over the top face. The whole slab's are often states of its untreated back, so the upper half's take only levels with a third or more of their weight above about the starting slab's middle, and can jump by 1 eV or more as a level crosses that share. They are a thin slab's, which may be surface states, and aren't the bulk's ionisation energy or electron affinity.", "edges": {"r²SCAN+rVV10": {"before": {"whole_slab": [-4.09, -1.16], "upper_half": [-4.09, -1.16]}, "after": {"whole_slab": [-4.95, -2.02], "upper_half": [-4.95, -2.02]}}, "HSE06": {"before": {"whole_slab": [-4.46, -0.96], "upper_half": [-4.46, -0.96]}, "after": {"whole_slab": [-5.35, -1.85], "upper_half": [-5.35, -1.85]}}}, "rise_of_the_vacuum_level_over_the_held_atoms'_potential": {"r²SCAN+rVV10": 0.85, "RPBE": 0.83, "rev-vdW-DF2": 0.82, "HSE06": 0.88}}, "other_structures": {"others_that_r²SCAN+rVV10_relaxed_to_within_0.01_to_0.2_eV_a_cell": 1}, "structure": {"about": "Relaxed in r²SCAN+rVV10, in Cartesian Å, and without its 60 deepest atoms.", "cell": [[10.652, 0.0, 0.0], [-5.326, 9.225, 0.0], [0.0, 0.0, 30.0]], "added": ["F -1.66 6.15 14.30", "F 0.53 7.41 14.28", "F 0.53 4.90 14.28", "H 2.26 5.33 11.97", "H 2.26 6.97 11.96", "H 1.83 6.15 10.15"], "others": ["Si -0.21 6.15 13.66", "H 2.98 8.25 12.88", "H 2.98 4.05 12.88", "H 5.33 6.15 12.74", "H 0.00 3.05 12.74", "H 5.32 0.02 12.74", "H -2.73 7.71 12.73", "H 7.92 4.59 12.73", "H 0.03 0.03 12.72", "H 5.36 3.05 12.72", "H 7.99 1.58 12.72", "H 2.66 1.50 12.72", "C 2.79 4.39 11.86", "C 2.79 7.90 11.86", "C -0.21 6.15 11.85", "C 5.32 6.15 11.64", "C 0.00 3.08 11.64", "C 0.00 9.22 11.64", "C -2.70 7.70 11.63", "C 7.95 4.60 11.63", "C 0.02 0.02 11.62", "C 5.35 3.05 11.62", "C 2.67 1.51 11.62", "C 7.99 1.57 11.62", "H 0.85 6.15 11.60", "Si -0.93 4.59 11.07", "Si -0.93 7.71 11.07", "Si 4.46 4.59 11.06", "Si 4.46 7.71 11.06", "Si 1.78 3.05 11.06", "Si 7.10 0.03 11.06", "Si 7.08 6.15 11.04", "Si -0.89 1.54 11.03", "Si 4.44 1.53 11.03", "Si 1.77 0.00 11.02", "Si 7.10 3.07 11.02", "C -0.89 4.62 9.18", "C -0.89 7.68 9.18", "C 4.43 4.61 9.17", "C 4.43 7.69 9.17", "C 1.78 3.08 9.17", "C 1.78 9.22 9.17", "C 7.09 6.15 9.15", "C -0.89 1.54 9.15", "C 4.44 1.53 9.15", "C 1.77 0.00 9.14", "C 7.10 3.07 9.14", "C 1.78 6.15 9.06", "Si 0.00 3.08 8.53", "Si 0.00 9.22 8.53", "Si 5.32 6.15 8.53", "Si -0.01 6.15 8.52", "Si 7.99 4.62 8.52", "Si -2.67 7.68 8.52", "Si 5.32 3.07 8.52", "Si 10.65 0.00 8.52", "Si 2.66 1.54 8.52", "Si 7.99 1.54 8.52", "Si 2.67 4.60 8.51", "Si 2.67 7.70 8.51"]}, "beyond_DFT": {"method": "The RPA is exact exchange and the random-phase approximation's correlation on PBEsol's orbitals, in our DFT code, as single points without spin on the r²SCAN+rVV10 structures, and rSE adds renormalised single excitations. The slabs have one shifted k-point, or 2×2 where that needed a large correction, and 10 Å or more of vacuum, and the response a cutoff of 200 eV, with our DFT code's own corrections for the mesh and that cutoff. A 2×2 mesh moved three such energies by at most 2%, and six with large corrections by 1 to 22% (about 0.02 eV at most). 400 eV moved three on Si(100) by about 1%. These values haven't been checked against measurements.", "k_mesh": "1×1", "reaction": "HF(g) → HF(surface, split or whole)", "mean_from_the_starting_surface_eV": {"RPA": -1.17, "RPA+rSE": -1.34}}, "run_times": ["r²SCAN+rVV10 relaxation of the starting surface in our DFT code, with other functionals' single points (120 atoms): 1,054 s on 16 vCPUs (Intel Xeon).", "r²SCAN+rVV10 relaxations of a gas in our DFT code, with other functionals' single points, 3 runs (1 to 4 atoms): 303 to 1,851 s each on 8 vCPUs (AMD EPYC).", "relaxations with the treatment undone, on the learned potential PET-MAD-S (1.6): 33 s on 16 vCPUs (Intel Xeon 6975P-C).", "r²SCAN+rVV10 relaxations of the surfaces that products leave behind, in our DFT code, with other functionals' single points, 2 runs (119 to 122 atoms): 702 to 2,658 s each on 16 vCPUs (AMD EPYC, Intel Xeon).", "HSE06 single points in our DFT code, from r²SCAN+rVV10's states, 2 runs (120 to 126 atoms): 54 to 60 s each on one H100.", "basin hopping on the learned potentials PET-MAD-XS and PET-MAD-S (1.6), 4 runs (126 atoms): 1,453 to 2,269 s each on 16 vCPUs (AMD EPYC, Intel Xeon).", "random changes to structures, with no calculation: 7 s on 4 vCPUs (AMD EPYC).", "relaxations with a learned potential, and not DFT, 3 runs (126 atoms): 1 to 16 s each on one shared H100.", "r²SCAN+rVV10 relaxations of a coverage's candidates in our DFT code, with other functionals' single points, 2 runs (126 atoms): 743 to 1,688 s each on 16 vCPUs (AMD EPYC).", "a look for atoms to remove, on the learned potential PET-MAD-S (1.6): 48 s on 16 vCPUs (Intel Xeon).", "the RPA on PBEsol's orbitals, in our DFT code, 2 runs (120 to 126 atoms): 36 to 40 s each on one H100.", "the RPA on PBEsol's orbitals, in our DFT code (2 atoms): 10 s on one H200."]}